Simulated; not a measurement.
{"formula": "BaAu6Ge2", "space_group": "P4/mmm", "property": "Mössbauer parameters", "of": {"nucleus": "197Au"}, "method": {"name": "r²SCAN", "program": "dft", "known_error": "Those of linear gold(I) were 11 to 38% too small, and those of square-planar gold(III) up to 1.9 mm/s off, most of all where the measured one is near zero."}, "notes": ["Spin–orbit coupling is left out, which can move the gradients at and beside Au. In our tests it moved some heavy elements' by next to nothing, and Bi's in Bi₂Se₃ by over half."], "caution": "Some of these results are doubtful; see the notes after them.", "structure": {"cell": {"a": 4.666, "c": 8.522}, "sites": [["Ba", "1a", 0, 0, 0], ["Au", "1b", 0, 0, 0.5], ["Au", "1d", 0.5, 0.5, 0.5], ["Au", "4i", 0, 0.5, 0.2996], ["Ge", "2h", 0.5, 0.5, 0.1601]], "relaxed_in": "r²SCAN", "starting_structure": "a calculated one from the Alexandria database"}, "values": {"sites": {"Au1": {"isomer_shift_mm_per_s": null, "quadrupole_splitting_mm_per_s": 0.58, "Vzz_1e21_V_per_m2": 5.5, "asymmetry": 0, "Vzz_axis": "along c"}, "Au2": {"isomer_shift_mm_per_s": null, "quadrupole_splitting_mm_per_s": 0.43, "Vzz_1e21_V_per_m2": 4.06, "asymmetry": 0, "Vzz_axis": "along c (towards a neighbouring Ge)"}, "Au3": {"isomer_shift_mm_per_s": null, "quadrupole_splitting_mm_per_s": 1.14, "Vzz_1e21_V_per_m2": 9.99, "asymmetry": 0.67, "Vzz_axis": "at right angles to c"}}}, "ground_state": {"method": "r²SCAN", "program": "dft", "energy_above_hull_meV_per_atom": 51, "magnetic_order": "none"}, "notes_on_the_results": {"notes": ["The parameters are for atoms at rest. Velocities are for the γ ray of 77.3 keV. The splitting has the sign of eQVzz, for the ground level's tabulated quadrupole moment Q of +547 mb (Stone, IAEA, INDC(NDS)-0833, 2021). A site's number counts its element's sites in the structure's order.", "At Au1 the isomer shift comes out as −0.13 mm/s.", "At Au1, a coarser mesh of k-points changes the quadrupole splitting by 0.04 mm/s.", "At Au2 the isomer shift comes out as −0.13 mm/s.", "At Au3 the isomer shift comes out as +1.73 mm/s.", "By Löwdin's projections in the DFT code, Au1's d orbitals hold 9.81 electrons, and dxy + dx²−y² − (dxz + dyz)/2 − dz² is 0.00, with z along the axis of Vzz; Au2's d orbitals hold 9.73 electrons, and dxy + dx²−y² − (dxz + dyz)/2 − dz² is +0.04, with z along the axis of Vzz; Au3's d orbitals hold 9.69 electrons, and dxy + dx²−y² − (dxz + dyz)/2 − dz² is −0.08, with z along the axis of Vzz. These counts move charge from anions to cations, so they compare only between sites with like neighbours, and to about 0.03 electron. A positive imbalance makes Vzz more positive, but uneven p orbitals, which aren't counted, often outweigh it.", "The isomer shift is against a source in Pt, from the density at the nucleus by a straight line that is fitted to the measured shifts of 12 sites. It misses those by nearly a fifth of their range, so the shift isn't given as a value."]}, "run_times": {"this_property": ["r²SCAN single point with electric field gradients (9 atoms, 2,250 k-points): 2.4 min on 4 vCPUs (Intel Xeon).", "r²SCAN single point with electric field gradients on a coarser k-mesh as a check (9 atoms, 980 k-points): 59 s on 4 vCPUs (Intel Xeon).", "r²SCAN single point (9 atoms, 486 k-points): 28 s on 4 vCPUs (AMD EPYC).", "Together these used 15 vCPU-minutes."]}}